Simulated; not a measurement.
{"formula": "ZnS", "space_group": "F-43m", "property": "point defect", "of": {"defect": "O on S's site"}, "method": {"name": "HSE06 supercell at one k-point, with the atoms relaxed from where r²SCAN left them after a search in PBEsol, and corrected for its size, with r²SCAN's changes of energy in a larger supercell of 128 atoms", "program": "VASP 6.6.1, with our DFT code for the band gap and the permittivities, and pydefect 0.10.1 for the correction", "known_error": "This sort of defect wasn't checked systematically, but donors' levels deeper than 0.1 eV were 0.3 eV from measured ones on average, and anion vacancies' 0.5 eV; those tests had no larger supercell and no relaxation in the hybrid."}, "notes": ["An electron that might trap itself beside it wasn't sought. Only the nearest neighbours are listed, so longer bonds may be left out.", "The remaining notes are on the crystal's structure and ground state.", "The gap in r²SCAN is typically 20 to 30% too narrow, by our tests."], "caution": "Some of these results are doubtful; see the notes after them.", "values": {"host_band_gap_eV": 3.37, "stable_charges": [0], "transition_levels": []}, "structure": {"cell": {"a": 5.39}, "sites": [["Zn", "4a", 0, 0, 0], ["S", "4c", 0.25, 0.25, 0.25]], "relaxed_in": "r²SCAN", "starting_structure": "a measured one from the Crystallography Open Database"}, "ground_state": {"method": "r²SCAN", "program": "our DFT code", "energy_above_hull_meV_per_atom": 0, "magnetic_order": "none"}, "notes_on_the_results": {"notes": ["Charges from +2 to −2 were calculated, in a supercell of 54 atoms whose images lie 11.4 Å apart. There, at one mean-value k-point, away from Γ, VASP relaxed 15 defect structures with PBEsol, and then, with r²SCAN, the best at each charge that the defect held. A relaxation stops, often at its first step in the second functional, once it is predicted to gain under 4 meV more in the first or 8 meV in the second, and that gain is counted. One that runs out of steps may have up to 50 meV left. The size correction (after Kumagai and Oba) uses a static permittivity of 8.5.", "VASP then relaxed the perfect cell and four of the defect's structures in HSE06, on the same lattice. The perfect cell's atoms hardly moved. The valence-band top is the perfect cell's highest level, moved by r²SCAN's step from its k-point to the true top, and the gap of 3.4 eV is HSE06's by our DFT code.", "With r²SCAN, VASP also relaxed the states that are stable or nearly so in a larger supercell, of 128 atoms whose images lie 15.2 Å apart, and corrected them likewise. That changed their energies by −0.09 eV at 0 and −0.12 eV at −1. HSE06 wasn't run in that cell, and its energies at those charges are given the same changes.", "The defect is neutral at every Fermi level, with no level found in the gap. No positive state was found to be stable in the gap. No negative state was found to be stable in the gap (though the crossing (0/−1) lies only 0.28 eV inside the conduction band).", "Counting from the valence-band top, the study from r²SCAN's energies, in the same gap, has no level in the gap.", "At a charge of 0, it has 4 Zn at 2.08 Å, where S had 4 Zn at 2.33 Å.", "The defect's own relaxation in HSE06 gained 0.02 eV at +2, 0.00 eV at 0, 0.00 eV at −1 and 0.01 eV at −2.", "HSE06 often makes so wide a gap too narrow, by a few tenths of an eV or, in the widest, by over 2 eV, so levels may lie further from one edge or both than is given, and one just inside the true gap may be missed."]}, "run_times": {"this_property": ["Our DFT code, r²SCAN single point (2 atoms, 6×6×6 k-mesh): 4 s on 4 vCPUs (AMD EPYC).", "Our DFT code, HSE06 single point (2 atoms, 6×6×6 k-mesh): 4 s on 16 vCPUs (AMD EPYC).", "Our DFT code, r²SCAN single point with band energies (2 atoms, 432 k-points, bands at 4 k-points): 3 s on 4 vCPUs (AMD EPYC).", "Our DFT code, r²SCAN DFPT Γ-point phonons, permittivity and Born charges with their ground state (2 atoms, 7×7×7 k-mesh, 7×7×7 k-mesh for the density and further k-points of its own for the field's response): 7 s on 4 vCPUs (AMD EPYC).", "pydefect, finite-size charge corrections, 20 runs: 2 to 3 s each on 4 vCPUs, summing to 49 s.", "Its runs, timed or not, include those on the perfect crystal, and the semilocal search for the defect's structures."]}}